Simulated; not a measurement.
{"material": "amorphous SiO₂/largely crystalline HfO₂ with an oxide layer of 50% Al and 50% Tc", "family": "dipole layers between amorphous silica and largely crystalline hafnia", "design": {"dopant": "Tc", "codopant": "Al", "share": 50}, "added_cations_1e14_per_cm2": {"Al": 3.63, "Tc": 3.63}, "method": "Learned potentials made this structure. NEP89 quenched the two films, and PET-MAD relaxed them, and then, with every mass set to 25 u, melted the middle of the stack at 5000 K, held it at 3200 K for 4.5 ps, cooled it to 1400 K in 9 ps and then to 100 K, and relaxed it. r²SCAN at 500 eV (PAW, Γ point, dipole correction) then relaxed it for up to 12 steps, towards 0.12 eV/Å. Atoms tagged 0 stayed where the potentials put them, and those tagged 2 moved as one body. The undoped stacks' and crystalline oxides' values were calculated beforehand in the DFT code, with the same PAW files. A threshold shift is the vacuum step of a blank, which is the same stack with a layer of HfO₂, less this stack's. In trials with Tc alone, no chain of bonds joined the silica to the hafnia in 8 of 11 cells. The shift of such a cell is that of two separate faces with the oxide between them, and not of a bonded gate stack.", "check_against_measurements": "This method missed its check: for six elements, differences between mean shifts were 0.32 V off, where 0.25 was allowed and predicting no change gives 0.44. That supports a large change's direction, and not its size. The other quantities are unchecked. Measured with Al alone, in other stacks: +40 mV for each 10¹⁴/cm² (Suarez-Segovia et al., IEEE Electron Device Letters), and +0.12 V for 0.56 nm of its oxide (Zheng et al., IEEE Transactions on Electron Devices, 2022). No measured shift was compared for Tc.", "limits": "There is no silicon channel, gate metal or fixed charge, and the layer was put at the interface by hand. The potentials have no explicit long-range electrostatics. PET-MAD's energies favour large dipoles more than r²SCAN's do, so it probably exaggerates differences between layers. The slab's free faces can set its gap. The melt's height is fixed by an assumed volume for each oxide, which the added thickness mostly repeats.", "note": "This is one small glass. Its step scatters from glass to glass by 0.6 to 1.2 V, depending on the layer, so only the mean of many is a prediction. A state's shares are as the DFT code divides it among the atoms, and another division would give other shares.", "zero_of_the_shifts": "The blank only adds HfO₂ to HfO₂, which should shift nothing, yet its vacuum step lies 0.26 ± 0.05 V from that of the stack with no layer, for an unknown cause. So the zero of these shifts is unsure by about that much, and those from the blank were mostly more negative than the measured ones.", "r2SCAN": {"vacuum_step_hafnia_less_silica_eV": -2.131, "slab_gap_eV": 0.763, "highest_filled_state_shares": {"Si": 0.05, "O": 0.94, "Hf": 0.0, "Al": 0.01, "Tc": 0.01}, "lowest_empty_state_shares": {"Si": 0.0, "O": 0.47, "Hf": 0.04, "Al": 0.0, "Tc": 0.49}, "threshold_shift_V": 0.651, "largest_force_left_eV_per_angstrom": 0.083, "dopants": {"Al": {"effective_coordination_number": 3.77, "oxygen_bond_angstrom": 1.775, "share_of_its_oxygens_on_Si": 0.5, "share_of_its_oxygens_on_Hf": 0.33}, "Tc": {"effective_coordination_number": 4.09, "oxygen_bond_angstrom": 1.741, "share_of_its_oxygens_on_Si": 0.06, "share_of_its_oxygens_on_Hf": 0.67}}, "Si_O_Si_bridges": 43, "oxygens_on_one_Si": 10, "O_O_bonds": 0}, "structure_from_the_learned_potentials": {"cell_angstrom": [10.5, 10.5, 30.0], "elements": "Si O Si O O O O O O Si O O Si O O O Si O O O Si O O O Si O O O O O Si O Si Si Si Si Si Si O O O O O Si Si O O O Si O O Si O Si Si O O Si O Si O O O O Si O O O O O Si O O Hf O O O O O O O O Hf Hf O Hf O O Hf O O O O O O O O O Hf Hf Hf Hf Hf Hf Hf O Hf O O O O O Hf Hf Hf Hf O O O Hf O O O Hf O O O Hf O O O O O Hf Hf O O O O Hf O Hf O O O O Al O Al O O Tc O O Al O Tc O Tc O Al O O O O O O O O O O Tc", "tags": "0010100110000100011111110000010100001110001101101101011001100100011011102112212211121121212121122212121112211112112122112222112222121221121212211111111111111111111111111111", "positions_angstrom": [[4.132, 8.754, 5.704], [2.688, 8.373, 5.002], [9.059, 8.912, 10.815], [7.721, 10.191, 6.065], [8.203, 8.772, 12.193], [3.812, 10.216, 6.312], [1.936, 1.716, 5.822], [3.735, 3.046, 9.874], [4.651, 9.039, 11.766], [5.612, 3.394, 6.416], [0.353, 2.418, 7.912], [10.269, 0.332, 6.418], [8.254, 7.881, 8.239], [9.455, 2.636, 10.094], [8.756, 3.938, 7.674], [3.432, 5.638, 8.122], [9.342, 2.672, 8.506], [1.319, 1.565, 10.281], [2.318, 7.772, 11.904], [6.269, 2.431, 10.447], [3.815, 7.735, 11.288], [5.711, 4.938, 10.148], [9.9, 4.596, 15.412], [1.434, 6.337, 9.816], [0.407, 1.832, 6.374], [3.043, 1.366, 8.092], [9.001, 9.326, 8.222], [4.945, 4.82, 5.992], [0.233, 7.231, 5.324], [10.488, 8.201, 10.898], [9.237, 6.753, 5.762], [3.592, 7.747, 9.651], [8.638, 3.799, 6.048], [2.546, 6.866, 8.747], [3.883, 5.871, 6.567], [1.753, 7.31, 5.849], [1.03, 7.042, 11.243], [6.303, 2.384, 12.094], [3.621, 0.515, 10.536], [9.83, 2.774, 5.547], [2.514, 5.866, 5.672], [5.71, 3.415, 8.02], [1.924, 4.926, 14.561], [0.472, 9.587, 15.138], [7.04, 8.724, 5.846], [6.958, 6.325, 12.23], [10.181, 1.691, 12.466], [8.46, 1.379, 8.028], [5.315, 3.45, 9.596], [9.448, 10.498, 10.61], [4.424, 7.41, 6.592], [7.549, 7.568, 13.115], [5.634, 8.903, 5.042], [5.74, 5.371, 11.727], [10.28, 1.444, 10.909], [9.16, 6.843, 7.385], [8.917, 5.226, 5.334], [2.85, 1.656, 9.693], [8.154, 7.848, 9.851], [3.354, 1.25, 6.523], [6.888, 8.104, 7.368], [0.43, 6.046, 12.362], [7.098, 3.296, 5.751], [4.581, 2.198, 6.012], [8.854, 0.055, 7.178], [0.806, 8.03, 14.761], [7.662, 2.03, 12.832], [1.863, 7.658, 7.469], [5.329, 1.123, 12.486], [4.442, 6.347, 11.87], [4.16, 0.096, 11.998], [8.114, 7.74, 5.099], [9.142, 1.522, 24.944], [8.902, 10.351, 20.606], [8.753, 1.087, 18.901], [6.333, 1.519, 24.994], [9.143, 5.024, 24.941], [6.474, 8.324, 14.045], [1.403, 3.27, 23.182], [3.898, 8.52, 24.945], [2.67, 4.957, 21.314], [7.953, 3.505, 19.383], [1.624, 4.839, 19.508], [10.437, 10.268, 24.57], [6.955, 10.254, 20.003], [4.078, 3.181, 20.864], [3.893, 1.526, 24.94], [5.414, 3.396, 19.251], [7.77, 1.521, 23.471], [8.103, 1.633, 21.34], [3.934, 6.769, 22.985], [9.954, 9.556, 16.514], [9.149, 8.522, 24.944], [1.799, 10.344, 15.618], [2.974, 0.309, 19.245], [3.89, 5.024, 24.945], [6.332, 5.02, 24.995], [3.928, 3.277, 22.985], [6.508, 5.051, 19.724], [5.187, 6.77, 24.57], [0.059, 6.322, 14.249], [2.522, 5.022, 23.469], [9.261, 3.377, 20.907], [9.199, 6.666, 20.885], [3.938, 6.761, 20.774], [6.653, 3.271, 23.181], [10.44, 6.771, 24.566], [5.216, 1.444, 20.864], [8.256, 8.479, 21.261], [5.184, 5.02, 21.192], [7.885, 6.635, 19.379], [9.179, 3.269, 22.987], [8.299, 0.213, 17.105], [6.749, 1.796, 19.499], [7.77, 5.021, 23.47], [4.205, 10.063, 20.826], [9.182, 10.269, 22.986], [1.084, 5.021, 24.992], [10.197, 6.864, 16.984], [6.593, 8.313, 19.478], [1.083, 1.52, 24.998], [6.339, 8.522, 24.996], [6.656, 10.27, 23.178], [5.183, 3.271, 24.568], [4.758, 10.351, 15.649], [6.789, 9.263, 16.851], [6.658, 6.772, 23.184], [5.19, 10.269, 24.569], [1.406, 10.271, 23.182], [3.933, 10.267, 22.988], [5.41, 8.356, 21.098], [9.183, 6.772, 22.984], [4.889, 9.392, 18.798], [2.526, 8.522, 23.471], [2.519, 1.521, 23.471], [2.881, 8.545, 21.299], [10.473, 5.05, 20.739], [1.409, 6.772, 23.176], [7.725, 4.842, 17.081], [10.433, 3.269, 24.571], [0.988, 1.602, 18.104], [7.775, 8.521, 23.472], [1.09, 8.519, 24.994], [0.478, 10.341, 20.142], [2.671, 6.398, 19.232], [3.125, 0.156, 13.215], [3.211, 0.486, 14.89], [10.059, 10.284, 14.068], [6.435, 9.686, 15.063], [0.384, 2.338, 20.621], [7.94, 5.043, 21.379], [9.183, 4.021, 16.883], [5.366, 6.647, 19.194], [2.621, 3.096, 19.455], [8.896, 0.977, 13.515], [7.751, 0.387, 15.027], [1.511, 1.215, 19.644], [2.719, 1.437, 21.37], [10.433, 8.206, 18.001], [1.497, 8.754, 17.861], [5.326, 10.228, 17.349], [4.466, 4.726, 15.618], [8.734, 6.91, 14.025], [6.355, 1.145, 17.646], [0.078, 7.462, 19.639], [8.913, 2.336, 16.605], [10.321, 4.308, 18.171], [8.87, 9.119, 18.65], [3.104, 2.311, 15.273], [5.746, 3.916, 12.52], [2.284, 4.309, 17.19], [2.947, 4.041, 15.641]]}, "structure_after_r2SCAN": {"cell_angstrom": [10.5, 10.5, 30.0], "elements": "Si O Si O O O O O O Si O O Si O O O Si O O O Si O O O Si O O O O O Si O Si Si Si Si Si Si O O O O O Si Si O O O Si O O Si O Si Si O O Si O Si O O O O Si O O O O O Si O O Hf O O O O O O O O Hf Hf O Hf O O Hf O O O O O O O O O Hf Hf Hf Hf Hf Hf Hf O Hf O O O O O Hf Hf Hf Hf O O O Hf O O O Hf O O O Hf O O O O O Hf Hf O O O O Hf O Hf O O O O Al O Al O O Tc O O Al O Tc O Tc O Al O O O O O O O O O O Tc", "tags": "0010100110000100011111110000010100001110001101101101011001100100011011102112212211121121212121122212121112211112112122112222112222121221121212211111111111111111111111111111", "positions_angstrom": [[4.132, 8.754, 5.704], [2.688, 8.373, 5.002], [9.079, 8.892, 10.811], [7.721, 10.191, 6.065], [8.233, 8.669, 12.19], [3.812, 10.216, 6.312], [1.936, 1.716, 5.822], [3.705, 3.029, 9.889], [4.599, 9.005, 11.777], [5.612, 3.394, 6.416], [0.353, 2.418, 7.912], [10.269, 0.332, 6.418], [8.254, 7.881, 8.239], [9.455, 2.636, 10.098], [8.756, 3.938, 7.674], [3.432, 5.638, 8.122], [9.342, 2.672, 8.506], [1.313, 1.537, 10.297], [2.315, 7.615, 11.927], [6.216, 2.363, 10.421], [3.813, 7.665, 11.308], [5.692, 4.883, 10.131], [9.854, 4.373, 15.076], [1.406, 6.319, 9.77], [0.407, 1.832, 6.374], [3.043, 1.366, 8.092], [9.001, 9.326, 8.222], [4.945, 4.82, 5.992], [0.233, 7.231, 5.324], [10.549, 8.26, 10.868], [9.237, 6.753, 5.762], [3.589, 7.714, 9.681], [8.638, 3.799, 6.048], [2.546, 6.866, 8.747], [3.883, 5.871, 6.567], [1.753, 7.31, 5.849], [1.003, 7.017, 11.184], [6.24, 2.31, 12.059], [3.631, 0.46, 10.424], [9.83, 2.774, 5.547], [2.514, 5.866, 5.672], [5.71, 3.415, 8.02], [1.938, 4.858, 14.31], [0.475, 9.473, 14.952], [7.04, 8.724, 5.846], [7.062, 6.172, 12.127], [10.156, 1.72, 12.48], [8.46, 1.379, 8.028], [5.283, 3.407, 9.575], [9.398, 10.506, 10.683], [4.424, 7.41, 6.592], [7.563, 7.425, 13.037], [5.634, 8.903, 5.042], [5.764, 5.297, 11.698], [10.272, 1.451, 10.922], [9.16, 6.843, 7.385], [8.917, 5.226, 5.334], [2.828, 1.642, 9.673], [8.185, 7.83, 9.851], [3.354, 1.25, 6.523], [6.888, 8.104, 7.368], [0.297, 6.007, 12.226], [7.098, 3.296, 5.751], [4.581, 2.198, 6.012], [8.854, 0.055, 7.178], [0.828, 7.928, 14.589], [7.599, 1.905, 12.767], [1.863, 7.658, 7.469], [5.221, 1.086, 12.471], [4.514, 6.32, 11.894], [4.084, 0.057, 11.905], [8.114, 7.74, 5.099], [8.921, 1.293, 24.586], [8.702, 10.121, 20.263], [8.599, 0.934, 18.593], [6.112, 1.291, 24.636], [8.922, 4.796, 24.584], [6.376, 8.08, 13.894], [1.182, 3.042, 22.824], [3.677, 8.292, 24.587], [2.454, 4.678, 20.971], [7.747, 3.324, 19.031], [1.405, 4.554, 19.202], [10.216, 10.04, 24.213], [6.791, 10.038, 19.589], [3.89, 2.943, 20.515], [3.672, 1.298, 24.582], [5.216, 3.176, 18.91], [7.549, 1.293, 23.113], [7.929, 1.416, 20.985], [3.713, 6.541, 22.627], [9.93, 9.392, 16.317], [8.927, 8.294, 24.586], [1.762, 10.257, 15.488], [2.789, 0.192, 18.817], [3.669, 4.796, 24.588], [6.111, 4.791, 24.637], [3.706, 3.049, 22.627], [6.281, 4.85, 19.362], [4.966, 6.542, 24.213], [0.037, 6.22, 14.121], [2.3, 4.794, 23.111], [9.052, 3.181, 20.544], [8.947, 6.468, 20.535], [3.712, 6.55, 20.41], [6.432, 3.043, 22.823], [10.218, 6.542, 24.208], [5.03, 1.206, 20.515], [8.018, 8.27, 20.919], [4.964, 4.812, 20.832], [7.659, 6.435, 19.013], [8.958, 3.041, 22.629], [8.17, -0.023, 16.855], [6.568, 1.599, 19.161], [7.548, 4.793, 23.112], [3.935, 9.862, 20.462], [8.961, 10.041, 22.629], [0.862, 4.793, 24.634], [10.139, 6.684, 16.713], [6.359, 8.115, 19.078], [0.861, 1.291, 24.64], [6.118, 8.294, 24.638], [6.435, 10.042, 22.821], [4.961, 3.043, 24.211], [4.655, 10.197, 15.356], [6.609, 9.053, 16.651], [6.437, 6.544, 22.826], [4.969, 10.041, 24.211], [1.185, 10.043, 22.824], [3.711, 10.039, 22.63], [5.174, 8.166, 20.711], [8.961, 6.544, 22.626], [4.64, 9.236, 18.474], [2.304, 8.294, 23.113], [2.298, 1.293, 23.114], [2.637, 8.331, 20.932], [10.223, 4.896, 20.35], [1.188, 6.544, 22.819], [7.602, 4.58, 16.656], [10.212, 3.041, 24.213], [0.768, 1.418, 17.694], [7.553, 8.293, 23.114], [0.868, 8.291, 24.636], [0.284, 10.255, 19.832], [2.399, 6.158, 18.93], [2.941, 0.141, 13.016], [3.124, 0.417, 14.682], [10.04, 10.178, 13.909], [6.301, 9.488, 14.827], [0.282, 2.352, 20.148], [7.714, 4.83, 21.023], [9.062, 3.767, 16.488], [5.125, 6.442, 18.826], [2.496, 2.847, 19.057], [8.856, 0.861, 13.384], [7.664, 0.119, 14.804], [1.326, 1.072, 19.232], [2.515, 1.204, 21.004], [10.367, 8.032, 17.733], [1.448, 8.529, 17.631], [5.153, 10.076, 17.06], [4.421, 4.642, 15.512], [8.711, 6.819, 14.025], [6.211, 0.972, 17.312], [-0.1, 7.365, 19.391], [8.817, 2.081, 16.209], [10.131, 4.071, 17.819], [8.743, 8.924, 18.343], [3.065, 2.237, 15.073], [5.732, 3.848, 12.505], [2.131, 4.204, 16.936], [2.9, 3.963, 15.433]]}, "run_times": ["melt and quench of 2 cells with the learned potential PET-MAD, 64 runs (172 atoms): 3,551 to 6,414 s each on 4 vCPUs (AMD EPYC, Intel Xeon).", "r²SCAN relaxation, 128 runs (172 atoms): 168 to 1,793 s each on 16 vCPUs (AMD EPYC, Intel Xeon).", "HSE06 single point, 2 runs (172 atoms): 1,101 to 1,253 s each on 16 vCPUs (AMD EPYC, Intel Xeon)."]}